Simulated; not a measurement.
{"formula": "CrSnF4", "space_group": "C2/c", "property": "refractive index and optical absorption", "method": {"name": "r²SCAN+U by independent particles, moved to HSE06's gap, without excitons, local fields, phonons or spin–orbit coupling", "program": "dft", "known_error": "We have no test on magnets, and in our tests on 54 other crystals with direct gaps over 1.2 eV, it missed the refractive index measured below the gap by 3% on average."}, "notes": ["In a magnet one shift for all transitions is crude, and those within an ion's own shell, which colour many such crystals, are missing.", "The onsets share the error of HSE06's gap. In our tests on 44 magnetic insulators of 3d metals, HSE06 missed the measured gap, mostly an edge of absorption, by 0.7 eV on average, and was usually too wide.", "Coordinates of k are in the reciprocal axes of the conventional cell.", "The remaining notes are on the crystal's structure and ground state.", "In our tests on five chlorides and bromides, the gap in r²SCAN with a U was up to 1.5 eV too narrow. We have tested no fluoride, whose gap may be several eV too narrow.", "r²SCAN+U can choose the wrong magnetic order, or give one to a crystal that really has none."], "values": {"refractive_index_at_long_wavelengths": 1.76, "electronic_permittivity": 3.08, "refractive_index_at_589_nm": 1.8, "refractive_index_at_589_nm_by_polarisation": {"at 17° from a": 1.79, "along b": 1.79, "at 55° from c": 1.81}, "birefringence_at_long_wavelengths": 0.016, "birefringence_at_589_nm": 0.027, "abbe_number": 24, "onset_of_direct_absorption_at_1_per_μm_eV": 3.33, "onset_above_band_gap_eV": 0.35, "onset_of_direct_absorption_at_10_per_μm_eV": 5.38, "direct_absorption_at_589_nm_per_μm": 0, "efficiency_of_an_ideal_solar_cell_0.5_μm_thick_by_direct_absorption_percent": 1.8}, "structure": {"cell": {"a": 7.226, "b": 11.139, "c": 5.524, "beta": 127.89}, "sites": [["Cr", "4e", 0, 0.1029, 0.25], ["Sn", "4e", 0, 0.6322, 0.25], ["F", "8f", 0.157, 0.225, 0.1655], ["F", "8f", 0.2161, 0.0164, 0.7675]], "relaxed_in": "r²SCAN+U (U = 1 eV on Cr)", "starting_structure": "a calculated one from the Alexandria database"}, "ground_state": {"method": "r²SCAN+U", "program": "dft", "energy_above_hull_meV_per_atom": 159, "magnetic_order": "ferromagnetic"}, "notes_on_the_results": {"notes": ["Every transition is moved up by 1.34 eV, which makes the least direct gap 3.25 eV, as in HSE06. The band gap in HSE06 is 2.98 eV, and without phonons nothing is absorbed between the two.", "The transition across r²SCAN+U's least direct gap, at a point near k = (0.47, 0, −0.53), is weak: its Kane energy 2|p|²/m is 0.13 eV, as a mean over polarisations. That is summed over the 2 transitions within about 0.03 eV of the lowest. The first transition at that point whose mean Kane energy is 1 eV or more lies 2.65 eV higher.", "Some polarisation reaches 1 per μm at 3.26 eV, and at 3.67 eV all of them do, a spread of 0.41 eV. The first polarisation lies at 57° from c and the last along b, 90° apart.", "Up to 10 eV, the mean ε₂, smoothed by 0.1 eV, has 5 peaks, of which the lowest in energy and the most prominent are 0.49 at 3.7 eV, 3.5 at 6.4 eV, 3.4 at 6.9 eV and 3.2 at 9.1 eV.", "Sunlight (AM1.5G) offers 2.0 mA/cm² above the band gap of 2.98 eV, of which a film 500 nm thick on a mirror, with no reflection at its front, absorbs 0.7 by direct transitions. With only the radiative loss of a perfect absorber with that gap, a film's efficiency would be 1.8%.", "The remaining notes are on the crystal's structure and ground state.", "Another structure of this formula, one from Alexandria in space group C2/c too but with its atoms arranged differently, lies 76 meV per atom below the crystal."]}, "run_times": {"this_property": ["HSE06 single point with band energies (12 atoms, 40 k-points, bands at 7 k-points, spin-polarised): 29 s on 16 vCPUs (AMD EPYC).", "r²SCAN+U single point with independent-particle optics (12 atoms, 256 k-points, 108 bands, k·p interpolation between the k-points, spin-polarised): 47 s on 16 vCPUs (AMD EPYC).", "r²SCAN+U single point with independent-particle optics (12 atoms, 256 k-points, 1 k-point for the optics, 28 empty bands, spin-polarised): 37 s on 16 vCPUs (AMD EPYC).", "Together these used 30 vCPU-minutes."]}}